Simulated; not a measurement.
{"formula": "Rb2RuCl5F", "space_group": "I4mm", "property": "a calculation that gave no result", "of": {"calculation": "magnetocrystalline anisotropy", "settings": {"functional": "r2SCAN", "self-consistent": false}}, "method": {"name": "magnetocrystalline anisotropy, for the crystal as relaxed in r²SCAN+rVV10", "program": "dft"}, "notes": ["The remaining notes are on the crystal's structure and ground state.", "Without a U, the gap in r²SCAN+rVV10 of a compound with moments on an open d shell can be several times too narrow.", "r²SCAN+rVV10 can choose the wrong magnetic order, or give one to a crystal that really has none."], "caution": "The crystal's structure or ground state is in some doubt; see the notes after the results.", "structure": {"cell": {"a": 7.026, "c": 9.302}, "sites": [["Rb", "4b", 0, 0.5, 0], ["Ru", "2a", 0, 0, 0.2476], ["Cl", "2a", 0, 0, 0.0023], ["Cl", "8c", 0.2368, 0.2368, 0.2505], ["F", "2a", 0, 0, 0.4518]], "relaxed_in": "r²SCAN+rVV10", "starting_structure": "a calculated one from the Alexandria database"}, "ground_state": {"method": "r²SCAN+rVV10", "program": "dft", "energy_above_hull_meV_per_atom": 12, "magnetic_order": "antiferromagnetic"}, "notes_on_the_results": {"notes": ["The anisotropy is not settled, since the spins' response to spin–orbit coupling could not be solved in second variation. Self-consistent runs, which don't need that response, weren't made.", "The remaining notes are on the crystal's structure and ground state.", "The ground state leaves out spin–orbit coupling, which is strong on Ru, and can change or remove the moments, and with them the order and any gap."]}, "run_times": {"this_calculation": ["r²SCAN single point with force-theorem magnetic anisotropy, stopped by an error (18 atoms, 32 k-points, spin-polarised): 2.0 min on 16 vCPUs (Intel Xeon).", "r²SCAN single point (18 atoms, 32 k-points, spin-polarised): 45 s on 4 vCPUs (Intel Xeon).", "pymatgen, Ewald sums of magnetic dipoles: 1 s on 4 vCPUs (Intel Xeon).", "Together these used 35 vCPU-minutes."]}}